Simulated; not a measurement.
{"formula": "Ba3RhN3", "space_group": "P6_3/m", "property": "Bader charges", "method": {"name": "r²SCAN, with Bader's analysis of the density", "program": "our DFT code", "known_error": "In our tests on over 100 crystals, our DFT code's and VASP's mean charges of an element differed by 0.01 e in the median, and by about 0.3 e at most, in perchlorates, where our DFT code's match a calculation with all the electrons."}, "notes": ["A Bader charge is not an oxidation state: in a salt it's usually smaller, and in an alloy it also counts how the atoms share the space.", "Our own script averages the atoms' charges, and gives any maximum of the density on a bond between two like atoms of a non-metal or metalloid to those atoms.", "Electrons between the atoms, as in an electride, count as an atom's unless the density has a maximum there.", "The remaining notes are on the crystal's structure and ground state.", "r²SCAN can give a metal moments that are too large, or that the real one lacks, and can choose the wrong order."], "caution": "The crystal's structure or ground state is in some doubt; see the notes after the results.", "structure": {"cell": {"a": 8.077, "c": 5.601}, "sites": [["Ba", "6h", 0.3648, 0.0977, 0.25], ["Rh", "2c", "1/3", "2/3", 0.25], ["N", "6h", 0.1141, 0.6897, 0.25]], "relaxed_in": "r²SCAN", "starting_structure": "a calculated one from the Open Quantum Materials Database"}, "values": {"mean_charges_e": {"Ba": 1.24, "Rh": 0.44, "N": -1.39}, "mean_basin_volumes_Å3": {"Ba": 29.1, "Rh": 20.1, "N": 17.0}}, "ground_state": {"method": "r²SCAN", "program": "our DFT code", "energy_above_hull_meV_per_atom": 82, "magnetic_order": "ferrimagnetic", "kind_of_order_is_decided_in_this_method": false}, "notes_on_the_results": {"notes": ["The remaining notes are on the crystal's structure and ground state.", "The magnetic order is undecided, since the lowest states are too close to rank with confidence."]}, "run_times": {"this_property": ["Our DFT code, r²SCAN single point with Bader charges (14 atoms, 324 k-points, spin-polarised): 3.8 min on 16 vCPUs (AMD EPYC)."]}}